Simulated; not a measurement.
{"formula": "Hf2ZrFeIr2Al3", "space_group": "Cm", "property": "magnetic ground state among collinear orders", "method": {"name": "r²SCAN", "program": "dft", "known_error": "On metals of V to Ni other than oxides and halides in our tests, it told rightly whether a magnet has a net moment or is an antiferromagnet in 82 of 96, made strong magnets' net moments 14% too large on average, and gave moments to 13 of 22 that have no magnetic order. Its competing phases and elements may have used any of our builds. Put on one zero, their energies agreed within 0.13 meV per atom in nine of ten, but about one magnetic run in fifty ended in another state."}, "notes": ["The moments are spins alone, and a site's is that within a sphere whose radius is about 0.4 of its atom's shortest bond.", "A label such as Hf2 counts that element's sites, in the structure's order.", "The values with spin–orbit coupling rest on a further run, with no atom moved and the spins started along c. All the others leave it out.", "The crystal's structure is within 0.1 Å of space group Imm2.", "r²SCAN puts the magnetic metals Cr, Fe and Co too low in energy beside many of their compounds, so one that has been made can seem unstable, most of all where that element is among its competing phases.", "Plain r²SCAN's moments in the antiferromagnetic metals that we tested were about right where the measured ones are large, but 1 to 2 μB too high where those are about 2 μB or less. Plain r²SCAN also gives moments, small or large, to many metals that have no magnetic order."], "caution": "Some of these results are doubtful; see the notes after them.", "structure": {"cell": {"a": 9.83, "b": 12.463, "c": 6.737, "beta": 133.26}, "sites": [["Hf", "4b", 0, 0.1985, 0], ["Hf", "4b", 0.0013, 0.1982, 0.4968], ["Zr", "2a", 0.4029, 0, 0.8998], ["Zr", "2a", 0.4048, 0, 0.4033], ["Fe", "2a", 0.8013, 0, 0.8143], ["Fe", "2a", 0.8027, 0, 0.2865], ["Ir", "4b", 0.3011, 0.1669, 0.0494], ["Ir", "4b", 0.3019, 0.1694, 0.5489], ["Al", "2a", 0.0519, 0, 0.8006], ["Al", "2a", 0.0635, 0, 0.3108], ["Al", "4b", 0.1718, 0.3684, 0.9203], ["Al", "4b", 0.178, 0.3744, 0.4251]], "relaxed_in": "r²SCAN", "starting_structure": "a calculated one from the Open Quantum Materials Database"}, "values": {"magnetic_order": "antiferromagnetic", "kind_of_order_is_decided_in_this_method": true, "net_moment_μB_per_formula_unit": 0.0, "site_moments_μB": {"Hf2": [0.05, -0.05], "Hf1": [0.08, -0.08], "Zr1": [0.09, -0.09], "Zr2": [0.11, -0.11], "Fe2": [1.89, -1.89], "Fe1": [1.91, -1.91]}, "with_spin_orbit": {"sizes_of_spin_moments_μB": {"Fe": 1.89}}, "without_it_on_the_same_k_points": {"sizes_of_spin_moments_μB": {"Fe": 1.9}}, "list_of_orders": [{"order": "spins opposed in none of the Fe–Fe pairs at 3.40 Å, all at 7.11 Å and half at 7.14 Å", "energy_meV_per_magnetic_atom": -19.6}, {"order": "spins opposed in none of the Fe–Fe pairs at 3.40 Å, half at 7.11 Å and 3/4 at 7.14 Å", "energy_meV_per_magnetic_atom": -17.4}, {"order": "spins opposed in none of the Fe–Fe pairs at 3.40 Å, none at 7.11 Å and all at 7.14 Å", "energy_meV_per_magnetic_atom": -17.1}, {"order": "the ground state's order (spins opposed in half of the Fe–Fe pairs at 3.40 Å, all at 7.11 Å and half at 7.14 Å)", "energy_meV_per_magnetic_atom": -8.5}, {"order": "parallel spins", "energy_meV_per_magnetic_atom": 0}, {"order": "spins opposed in all of the Fe–Fe pairs at 3.40 Å, none at 7.11 Å and none at 7.14 Å", "energy_meV_per_magnetic_atom": 46}]}, "ground_state": {"method": "r²SCAN", "program": "dft", "energy_above_hull_meV_per_atom": 77}, "notes_on_the_results": {"notes": ["By their coarse meshes of k-points, the list's energies can be several meV off.", "The crystal's relaxation began in space group Amm2 with 9 atoms in the primitive cell, and didn't keep that symmetry.", "Spins are opposed in all of the Fe1–Fe2 pairs at 3.17 Å and in none at 3.56 Å. The spins form (001) layers 2.3 to 2.6 Å apart, two up and two down.", "This is the lowest state found from 14 collinear starts. The list's distances and energies, per Fe, are from rougher runs with fewer k-points, on the structure relaxed from parallel spins. With the two compared states relaxed and with the full k-points, this state lies 53 meV per Fe below parallel spins. The order that is lowest in the list ends 31 meV per Fe above this one. The list leaves out further states, from −4.9 up.", "By our own fit to the orders' energies, the couplings compete. So a non-collinear order, which this search leaves out, may be lower.", "This order ends lower than in the list, after a relaxation that strains the crystal by up to 1.1% and shifts atoms by up to 0.10 Å."]}}